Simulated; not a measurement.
{"material": "amorphous Al₀.₇Ti₀.₃O₁.₆₅ on 4H-SiC", "family": "amorphous insulators on GaN and silicon carbide", "design": {"channel": "4H-SiC", "host": "Al", "guest": "Ti", "share": 0.3, "nitrogen": 0}, "what": "one periodic stack of amorphous Al₀.₇Ti₀.₃O₁.₆₅ and 4H-SiC(0001), with two interfaces", "formula": "Al28Ti12C120H24O78Si120", "method": "Quenched from the melt with the learned potential PET-MAD, and partly relaxed in r²SCAN with the channel's inner planes held. The barriers use this stack's line-up, HSE06 edges for the channel, and dielectric-dependent PBE0 edges for the vibrating glass. The channel is two mirrored halves, whose backs are capped with hydrogen and face each other across a gap.", "check_against_measurements": {"summary": "Barriers for holes were compared with 18 photoemission values from three groups, mostly of simple oxides on GaN. A change of insulator within one group's values was 0.63 eV off, against 1.03 eV for predicting no change, but among the metal oxides alone it was hardly better than predicting no change. Barriers for electrons failed the same check (1.6 eV off, no better than no change), and oxynitrides, the interface's own dipole and the other properties are unchecked.", "properties": {"barrier for holes": {"bar": "missed, with an error in a change of 0.63 eV, where 0.5 was allowed and predicting no change gives 1.03", "least_change_taken_as_resolved": "0.65 eV"}}, "failed": {"barrier for electrons": "an error in a change of 1.63 eV, against a bar of 0.50 and 1.60 for predicting no change"}}, "known_limit": "Against 12 measured cases on GaN and SiC, ten of this method's conduction edges were within about 0.8 eV, as often high as low. MgO's was about 3 eV too low, and that of an oxide of Al and Ti 1.5 eV too high. So a change in the barrier for electrons between insulators was no better than predicting none.", "caveats": ["By our own rule, a cell is partly crystallised if its cations' strongest Bragg peak is over half a perfect crystal's. Glassy ones have 0.15 to 0.4 of it, and some lie between.", "The hybrid's gaps of these glasses can miss those of real films by about 2 eV either way. Silica's is 9.9 eV against a measured 8.9 (Afanas'ev and Stesmans, 2000), and MgO's barriers on GaN are 2.3 eV for holes and 0.1 for electrons, against a measured 1.2 and 2.8 (Supardan and colleagues, 2019)."], "why_null": "On GaN, this method put the conduction edge about 3 eV too low for MgO, and 1.5 eV too high for an oxide of Al and Ti, so it gives no barrier for electrons for insulators like those.", "against_photoemission": "This very pair wasn't compared. In the check's Al₂O₃ on 4H-SiC, the insulator's conduction edge over the channel's valence edge is 0.82 eV below one group's measured value, and the barrier for holes is 0.71 eV above one group's measured value. This design may miss by another amount.", "quench_ps": 13.8, "partly_crystallised": false, "strongest_bragg_peak_of_the_cations": 0.257, "barriers_ev": {"electrons": null, "holes": 3.529}, "r2scan_gap_at_one_k_point_ev": 0.928, "largest_force_left_ev_angstrom": 0.552, "structure_from_learned_potential": {"lattice_angstrom": [[9.228, 5.328, 0.0], [-9.228, 5.328, 0.0], [0.0, 0.0, 44.274]], "sites_fractional": [["Si", 0.9997, 0.4999, 0.6188], ["Si", 0.1649, 0.8327, 0.6182], ["Si", 0.993, 0.9967, 0.6207], ["Si", 0.1644, 0.3313, 0.6186], ["Si", 0.3324, 0.6659, 0.618], ["Si", 0.3318, 0.165, 0.6198], ["Si", 0.4962, 0.4999, 0.6188], ["Si", 0.6617, 0.8302, 0.619], ["Si", 0.4972, 0.0017, 0.6204], ["Si", 0.6694, 0.3325, 0.6205], ["Si", 0.8297, 0.6636, 0.6179], ["Si", 0.8303, 0.1668, 0.6187], ["C", 0.1654, 0.6657, 0.6043], ["C", 0.331, 0.9992, 0.6047], ["C", 0.1633, 0.1632, 0.6057], ["C", 0.3301, 0.4985, 0.6042], ["C", 0.4976, 0.8344, 0.6051], ["C", 0.5009, 0.3335, 0.6062], ["C", 0.6641, 0.6654, 0.6042], ["C", 0.8292, 0.9987, 0.6054], ["C", 0.6641, 0.1659, 0.6048], ["C", 0.8331, 0.4983, 0.6047], ["C", 0.9974, 0.8328, 0.6053], ["C", 0.9985, 0.3331, 0.6047], ["Si", 0.1664, 0.6663, 0.5619], ["Si", 0.3331, 1.0, 0.5623], ["Si", 0.166, 0.1657, 0.5627], ["Si", 0.3327, 0.4997, 0.5619], ["Si", 0.4997, 0.834, 0.5624], ["Si", 0.5005, 0.3333, 0.5629], ["Si", 0.6661, 0.6664, 0.562], ["Si", 0.8326, 0.9997, 0.5626], ["Si", 0.6659, 0.1664, 0.5624], ["Si", 0.8331, 0.4992, 0.5622], ["Si", 0.9998, 0.8338, 0.5624], ["Si", 0.9997, 0.3335, 0.5621], ["C", 0.1667, 0.5, 0.548], ["C", 0.3333, 0.8333, 0.548], ["C", 0.1667, 1.0, 0.548], ["C", 0.3333, 0.3333, 0.548], ["C", 0.5, 0.6667, 0.548], ["C", 0.5, 0.1667, 0.548], ["C", 0.6667, 0.5, 0.548], ["C", 0.8333, 0.8333, 0.548], ["C", 0.6667, 1.0, 0.548], ["C", 0.8333, 0.3333, 0.548], ["C", 0.0, 0.6667, 0.548], ["C", 0.0, 0.1667, 0.548], ["Si", 0.1667, 0.5, 0.5052], ["Si", 0.3333, 0.8333, 0.5052], ["Si", 0.1667, 1.0, 0.5052], ["Si", 0.3333, 0.3333, 0.5052], ["Si", 0.5, 0.6667, 0.5052], ["Si", 0.5, 0.1667, 0.5052], ["Si", 0.6667, 0.5, 0.5052], ["Si", 0.8333, 0.8333, 0.5052], ["Si", 0.6667, 1.0, 0.5052], ["Si", 0.8333, 0.3333, 0.5052], ["Si", 0.0, 0.6667, 0.5052], ["Si", 0.0, 0.1667, 0.5052], ["C", 0.1667, 0.6667, 0.491], ["C", 0.3333, 0.0, 0.491], ["C", 0.1667, 0.1667, 0.491], ["C", 0.3333, 0.5, 0.491], ["C", 0.5, 0.8333, 0.491], ["C", 0.5, 0.3333, 0.491], ["C", 0.6667, 0.6667, 0.491], ["C", 0.8333, 0.0, 0.491], ["C", 0.6667, 0.1667, 0.491], ["C", 0.8333, 0.5, 0.491], ["C", 0.0, 0.8333, 0.491], ["C", 0.0, 0.3333, 0.491], ["Si", 0.1667, 0.6667, 0.4483], ["Si", 0.3333, 0.0, 0.4483], ["Si", 0.1667, 0.1667, 0.4483], ["Si", 0.3333, 0.5, 0.4483], ["Si", 0.5, 0.8333, 0.4483], ["Si", 0.5, 0.3333, 0.4483], ["Si", 0.6667, 0.6667, 0.4483], ["Si", 0.8333, 0.0, 0.4483], ["Si", 0.6667, 0.1667, 0.4483], ["Si", 0.8333, 0.5, 0.4483], ["Si", 0.0, 0.8333, 0.4483], ["Si", 0.0, 0.3333, 0.4483], ["C", 1.0, 0.5, 0.4343], ["C", 0.1667, 0.8333, 0.4343], ["C", 0.0, 0.0, 0.4343], ["C", 0.1667, 0.3333, 0.4343], ["C", 0.3333, 0.6667, 0.4343], ["C", 0.3333, 0.1667, 0.4343], ["C", 0.5, 0.5, 0.4343], ["C", 0.6667, 0.8333, 0.4343], ["C", 0.5, 1.0, 0.4343], ["C", 0.6667, 0.3333, 0.4343], ["C", 0.8333, 0.6667, 0.4343], ["C", 0.8333, 0.1667, 0.4343], ["Si", 1.0, 0.5, 0.3915], ["Si", 0.1667, 0.8333, 0.3915], ["Si", 0.0, 0.0, 0.3915], ["Si", 0.1667, 0.3333, 0.3915], ["Si", 0.3333, 0.6667, 0.3915], ["Si", 0.3333, 0.1667, 0.3915], ["Si", 0.5, 0.5, 0.3915], ["Si", 0.6667, 0.8333, 0.3915], ["Si", 0.5, 1.0, 0.3915], ["Si", 0.6667, 0.3333, 0.3915], ["Si", 0.8333, 0.6667, 0.3915], ["Si", 0.8333, 0.1667, 0.3915], ["C", 0.1667, 0.6667, 0.3772], ["C", 0.3333, 0.0, 0.3772], ["C", 0.1667, 0.1667, 0.3772], ["C", 0.3333, 0.5, 0.3772], ["C", 0.5, 0.8333, 0.3772], ["C", 0.5, 0.3333, 0.3772], ["C", 0.6667, 0.6667, 0.3772], ["C", 0.8333, 0.0, 0.3772], ["C", 0.6667, 0.1667, 0.3772], ["C", 0.8333, 0.5, 0.3772], ["C", 0.0, 0.8333, 0.3772], ["C", 0.0, 0.3333, 0.3772], ["H", 0.1667, 0.6667, 0.3531], ["H", 0.3333, 0.0, 0.3531], ["H", 0.1667, 0.1667, 0.3531], ["H", 0.3333, 0.5, 0.3531], ["H", 0.5, 0.8333, 0.3531], ["H", 0.5, 0.3333, 0.3531], ["H", 0.6667, 0.6667, 0.3531], ["H", 0.8333, 0.0, 0.3531], ["H", 0.6667, 0.1667, 0.3531], ["H", 0.8333, 0.5, 0.3531], ["H", 0.0, 0.8333, 0.3531], ["H", 0.0, 0.3333, 0.3531], ["Si", 0.0044, 0.5081, 0.0001], ["Si", 0.1665, 0.8435, 0.9984], ["Si", 0.0014, 0.006, 0.0014], ["Si", 0.168, 0.3435, 0.002], ["Si", 0.3361, 0.6718, 0.001], ["Si", 0.3352, 0.1792, 0.9966], ["Si", 0.5029, 0.5045, 0.0006], ["Si", 0.6697, 0.8392, 0.0015], ["Si", 0.5075, 0.009, 0.9966], ["Si", 0.6781, 0.3421, 0.9992], ["Si", 0.8356, 0.6727, 0.0011], ["Si", 0.8401, 0.1761, 0.9992], ["C", 0.17, 0.6754, 0.013], ["C", 0.3377, 0.0095, 0.0108], ["C", 0.169, 0.1743, 0.0139], ["C", 0.3366, 0.5058, 0.0155], ["C", 0.5014, 0.84, 0.0139], ["C", 0.5055, 0.3381, 0.0126], ["C", 0.6687, 0.6709, 0.015], ["C", 0.8356, 0.0078, 0.0142], ["C", 0.6717, 0.1718, 0.0134], ["C", 0.8396, 0.5085, 0.0147], ["C", 0.0018, 0.8399, 0.0151], ["C", 0.0015, 0.3409, 0.0151], ["Si", 0.1671, 0.6684, 0.0565], ["Si", 0.3345, 0.0022, 0.0552], ["Si", 0.1676, 0.1679, 0.0567], ["Si", 0.3341, 0.501, 0.0575], ["Si", 0.4999, 0.8348, 0.0566], ["Si", 0.5008, 0.3335, 0.056], ["Si", 0.6668, 0.667, 0.0572], ["Si", 0.8335, 0.0016, 0.057], ["Si", 0.6672, 0.167, 0.0562], ["Si", 0.8344, 0.5012, 0.057], ["Si", 0.0005, 0.8343, 0.0571], ["Si", 0.9996, 0.3343, 0.0573], ["C", 0.1667, 0.5, 0.071], ["C", 0.3333, 0.8333, 0.071], ["C", 0.1667, 1.0, 0.071], ["C", 0.3333, 0.3333, 0.071], ["C", 0.5, 0.6667, 0.071], ["C", 0.5, 0.1667, 0.071], ["C", 0.6667, 0.5, 0.071], ["C", 0.8333, 0.8333, 0.071], ["C", 0.6667, 1.0, 0.071], ["C", 0.8333, 0.3333, 0.071], ["C", 0.0, 0.6667, 0.071], ["C", 0.0, 0.1667, 0.071], ["Si", 0.1667, 0.5, 0.1137], ["Si", 0.3333, 0.8333, 0.1137], ["Si", 0.1667, 1.0, 0.1137], ["Si", 0.3333, 0.3333, 0.1137], ["Si", 0.5, 0.6667, 0.1137], ["Si", 0.5, 0.1667, 0.1137], ["Si", 0.6667, 0.5, 0.1137], ["Si", 0.8333, 0.8333, 0.1137], ["Si", 0.6667, 1.0, 0.1137], ["Si", 0.8333, 0.3333, 0.1137], ["Si", 0.0, 0.6667, 0.1137], ["Si", 0.0, 0.1667, 0.1137], ["C", 0.1667, 0.6667, 0.128], ["C", 0.3333, 0.0, 0.128], ["C", 0.1667, 0.1667, 0.128], ["C", 0.3333, 0.5, 0.128], ["C", 0.5, 0.8333, 0.128], ["C", 0.5, 0.3333, 0.128], ["C", 0.6667, 0.6667, 0.128], ["C", 0.8333, 0.0, 0.128], ["C", 0.6667, 0.1667, 0.128], ["C", 0.8333, 0.5, 0.128], ["C", 0.0, 0.8333, 0.128], ["C", 0.0, 0.3333, 0.128], ["Si", 0.1667, 0.6667, 0.1706], ["Si", 0.3333, 0.0, 0.1706], ["Si", 0.1667, 0.1667, 0.1706], ["Si", 0.3333, 0.5, 0.1706], ["Si", 0.5, 0.8333, 0.1706], ["Si", 0.5, 0.3333, 0.1706], ["Si", 0.6667, 0.6667, 0.1706], ["Si", 0.8333, 0.0, 0.1706], ["Si", 0.6667, 0.1667, 0.1706], ["Si", 0.8333, 0.5, 0.1706], ["Si", 0.0, 0.8333, 0.1706], ["Si", 0.0, 0.3333, 0.1706], ["C", 1.0, 0.5, 0.1847], ["C", 0.1667, 0.8333, 0.1847], ["C", 0.0, 0.0, 0.1847], ["C", 0.1667, 0.3333, 0.1847], ["C", 0.3333, 0.6667, 0.1847], ["C", 0.3333, 0.1667, 0.1847], ["C", 0.5, 0.5, 0.1847], ["C", 0.6667, 0.8333, 0.1847], ["C", 0.5, 1.0, 0.1847], ["C", 0.6667, 0.3333, 0.1847], ["C", 0.8333, 0.6667, 0.1847], ["C", 0.8333, 0.1667, 0.1847], ["Si", 1.0, 0.5, 0.2275], ["Si", 0.1667, 0.8333, 0.2275], ["Si", 0.0, 0.0, 0.2275], ["Si", 0.1667, 0.3333, 0.2275], ["Si", 0.3333, 0.6667, 0.2275], ["Si", 0.3333, 0.1667, 0.2275], ["Si", 0.5, 0.5, 0.2275], ["Si", 0.6667, 0.8333, 0.2275], ["Si", 0.5, 1.0, 0.2275], ["Si", 0.6667, 0.3333, 0.2275], ["Si", 0.8333, 0.6667, 0.2275], ["Si", 0.8333, 0.1667, 0.2275], ["C", 0.1667, 0.6667, 0.2417], ["C", 0.3333, 0.0, 0.2417], ["C", 0.1667, 0.1667, 0.2417], ["C", 0.3333, 0.5, 0.2417], ["C", 0.5, 0.8333, 0.2417], ["C", 0.5, 0.3333, 0.2417], ["C", 0.6667, 0.6667, 0.2417], ["C", 0.8333, 0.0, 0.2417], ["C", 0.6667, 0.1667, 0.2417], ["C", 0.8333, 0.5, 0.2417], ["C", 0.0, 0.8333, 0.2417], ["C", 0.0, 0.3333, 0.2417], ["H", 0.1667, 0.6667, 0.2659], ["H", 0.3333, 0.0, 0.2659], ["H", 0.1667, 0.1667, 0.2659], ["H", 0.3333, 0.5, 0.2659], ["H", 0.5, 0.8333, 0.2659], ["H", 0.5, 0.3333, 0.2659], ["H", 0.6667, 0.6667, 0.2659], ["H", 0.8333, 0.0, 0.2659], ["H", 0.6667, 0.1667, 0.2659], ["H", 0.8333, 0.5, 0.2659], ["H", 0.0, 0.8333, 0.2659], ["H", 0.0, 0.3333, 0.2659], ["O", 0.0098, 0.5094, 0.6568], ["O", 0.4926, 0.0158, 0.6568], ["O", 0.625, 0.94, 0.8066], ["Al", 0.1688, 0.697, 0.8219], ["O", 0.3048, 0.0018, 0.7098], ["Al", 0.466, 0.4467, 0.8548], ["O", 0.1764, 0.5071, 0.7576], ["O", 0.4913, 0.9537, 0.895], ["Al", 0.5991, 0.5471, 0.7865], ["O", 0.8481, 0.3253, 0.7711], ["O", 0.585, 0.6958, 0.8054], ["O", 0.878, 0.8937, 0.915], ["Al", 0.716, 0.871, 0.8998], ["O", 0.8638, 0.1921, 0.9611], ["Al", 0.5446, 0.7836, 0.8355], ["O", 0.0146, 0.5002, 0.9624], ["Al", 0.4748, 0.3569, 0.7397], ["O", 0.5407, 0.1187, 0.7939], ["Al", 0.919, 0.0699, 0.9361], ["O", 0.9782, 0.3064, 0.7049], ["Al", 0.1914, 0.1349, 0.7847], ["O", 0.6454, 0.429, 0.7633], ["O", 0.2966, 0.3087, 0.864], ["O", 0.6651, 0.1445, 0.7076], ["O", 0.8204, 0.6506, 0.6544], ["O", 0.3387, 0.6569, 0.9632], ["O", 0.0419, 0.0372, 0.8566], ["Al", 0.1958, 0.044, 0.7307], ["O", 0.1075, 0.6286, 0.8597], ["O", 0.691, 0.3313, 0.6575], ["O", 0.2968, 0.4645, 0.9175], ["O", 0.7565, 0.0374, 0.9159], ["O", 0.8392, 0.6785, 0.964], ["O", 0.2357, 0.9179, 0.869], ["Ti", 0.7403, 0.8694, 0.7841], ["Al", 0.6042, 0.0622, 0.924], ["Al", 0.1714, 0.5195, 0.9389], ["O", 0.7868, 0.7181, 0.7763], ["O", 0.6601, 0.8287, 0.9649], ["O", 0.4561, 0.4981, 0.7595], ["Al", 0.8175, 0.4561, 0.7528], ["O", 0.0971, 0.5013, 0.8148], ["Ti", 0.0409, 0.3623, 0.7875], ["O", 0.4824, 0.5111, 0.6552], ["O", 0.0712, 0.0807, 0.7113], ["O", 0.5261, 0.0165, 0.96], ["Al", 0.9153, 0.9289, 0.6938], ["Al", 0.4487, 0.9137, 0.7896], ["O", 0.3236, 0.2071, 0.9604], ["Al", 0.1567, 0.6632, 0.7527], ["Ti", 0.7999, 0.6058, 0.694], ["Al", 0.38, 0.6197, 0.8944], ["O", 0.5179, 0.1694, 0.8535], ["O", 0.9282, 0.7811, 0.7078], ["Al", 0.7267, 0.1465, 0.7884], ["Al", 0.3329, 0.5245, 0.7378], ["O", 0.7766, 0.0462, 0.7612], ["O", 0.8164, 0.3826, 0.8597], ["Al", 0.1399, 0.9586, 0.8412], ["Ti", 0.1152, 0.2651, 0.6938], ["O", 0.2752, 0.3707, 0.7153], ["Al", 0.4242, 0.9814, 0.8631], ["Ti", 0.9877, 0.4211, 0.8689], ["O", 0.5082, 0.2897, 0.7074], ["Ti", 0.1733, 0.6725, 0.6745], ["Ti", 0.6549, 0.9862, 0.7267], ["Al", 0.1594, 0.7475, 0.8911], ["O", 0.1666, 0.6887, 0.7141], ["O", 0.4442, 0.6139, 0.8574], ["O", 0.4234, 0.668, 0.7126], ["O", 0.1414, 0.8482, 0.962], ["O", 0.1667, 0.3618, 0.9649], ["O", 0.6428, 0.8105, 0.6556], ["O", 0.3391, 0.1621, 0.6564], ["O", 0.0915, 0.9577, 0.7652], ["O", 0.1638, 0.8172, 0.6554], ["Al", 0.9764, 0.7812, 0.7812], ["O", 0.062, 0.7973, 0.8181], ["O", 0.5144, 0.4024, 0.817], ["O", 0.2541, 0.67, 0.9084], ["O", 0.0113, 0.731, 0.9093], ["O", 0.2576, 0.7755, 0.7844], ["O", 0.7491, 0.9062, 0.709], ["O", 0.7174, 0.3552, 0.964], ["O", 0.8929, 0.9578, 0.8081], ["O", 0.5944, 0.4451, 0.8781], ["O", 0.3195, 0.1956, 0.7553], ["O", 0.8645, 0.1938, 0.8157], ["Ti", 0.8792, 0.0632, 0.841], ["O", 0.1615, 0.3259, 0.6553], ["Al", 0.6486, 0.3186, 0.8794], ["Al", 0.1295, 0.2044, 0.8783], ["O", 0.7082, 0.8974, 0.8594], ["O", 0.8344, 0.1829, 0.6554], ["O", 0.69, 0.2493, 0.9122], ["O", 0.1212, 0.2494, 0.79], ["O", 0.5505, 0.7217, 0.9117], ["Al", 0.2596, 0.305, 0.94], ["Al", 0.5122, 0.6749, 0.9501], ["Al", 0.4718, 0.2137, 0.8174], ["O", 0.6342, 0.5952, 0.7057], ["O", 0.9791, 0.6276, 0.7646], ["O", 0.3934, 0.8408, 0.8336], ["O", 0.9946, 0.4159, 0.911], ["O", 0.9896, 0.0003, 0.9644], ["O", 0.2745, 0.0973, 0.816], ["Al", 0.8468, 0.3474, 0.9406], ["O", 0.8309, 0.4623, 0.7128], ["O", 0.5013, 0.8978, 0.7523], ["Ti", 0.533, 0.6597, 0.682], ["O", 0.973, 0.988, 0.657], ["Ti", 0.4461, 0.128, 0.685], ["Ti", 0.814, 0.2932, 0.6848], ["Ti", 0.9747, 0.8157, 0.94], ["O", 0.1009, 0.1801, 0.9175], ["O", 0.3274, 0.6656, 0.6557], ["O", 0.4943, 0.5134, 0.9637], ["O", 0.995, 0.2429, 0.8644]]}, "structure_after_r2scan": {"lattice_angstrom": [[9.228, 5.328, 0.0], [-9.228, 5.328, 0.0], [0.0, 0.0, 44.274]], "sites_fractional": [["Si", 0.0001, 0.5106, 0.6198], ["Si", 0.1668, 0.84, 0.6174], ["Si", 0.9969, 0.0028, 0.6196], ["Si", 0.1644, 0.3343, 0.6189], ["Si", 0.3274, 0.6725, 0.6201], ["Si", 0.3297, 0.1683, 0.6191], ["Si", 0.4973, 0.5028, 0.6186], ["Si", 0.6589, 0.8313, 0.6198], ["Si", 0.4999, 0.0062, 0.6183], ["Si", 0.6722, 0.343, 0.6202], ["Si", 0.8292, 0.6735, 0.6183], ["Si", 0.8315, 0.171, 0.618], ["C", 0.1645, 0.6713, 0.6041], ["C", 0.3336, 0.0053, 0.604], ["C", 0.1639, 0.1681, 0.6047], ["C", 0.3303, 0.5043, 0.6059], ["C", 0.4966, 0.8369, 0.6055], ["C", 0.4995, 0.3355, 0.6061], ["C", 0.6629, 0.669, 0.604], ["C", 0.8291, 0.001, 0.6059], ["C", 0.6665, 0.1729, 0.6049], ["C", 0.8341, 0.508, 0.6048], ["C", 0.9978, 0.8377, 0.6048], ["C", 0.9994, 0.34, 0.6057], ["Si", 0.1661, 0.667, 0.5619], ["Si", 0.3335, 0.001, 0.5618], ["Si", 0.1661, 0.1664, 0.5622], ["Si", 0.3327, 0.501, 0.5626], ["Si", 0.4992, 0.8336, 0.5625], ["Si", 0.5002, 0.3334, 0.5627], ["Si", 0.666, 0.667, 0.5619], ["Si", 0.8323, 0.9996, 0.5626], ["Si", 0.6665, 0.168, 0.5622], ["Si", 0.8337, 0.5015, 0.5622], ["Si", 0.9994, 0.8339, 0.5621], ["Si", 0.0001, 0.3351, 0.5625], ["C", 0.1667, 0.5, 0.548], ["C", 0.3333, 0.8333, 0.548], ["C", 0.1667, 1.0, 0.548], ["C", 0.3333, 0.3333, 0.548], ["C", 0.5, 0.6667, 0.548], ["C", 0.5, 0.1667, 0.548], ["C", 0.6667, 0.5, 0.548], ["C", 0.8333, 0.8333, 0.548], ["C", 0.6667, 1.0, 0.548], ["C", 0.8333, 0.3333, 0.548], ["C", 0.0, 0.6667, 0.548], ["C", 0.0, 0.1667, 0.548], ["Si", 0.1667, 0.5, 0.5052], ["Si", 0.3333, 0.8333, 0.5052], ["Si", 0.1667, 1.0, 0.5052], ["Si", 0.3333, 0.3333, 0.5052], ["Si", 0.5, 0.6667, 0.5052], ["Si", 0.5, 0.1667, 0.5052], ["Si", 0.6667, 0.5, 0.5052], ["Si", 0.8333, 0.8333, 0.5052], ["Si", 0.6667, 1.0, 0.5052], ["Si", 0.8333, 0.3333, 0.5052], ["Si", 0.0, 0.6667, 0.5052], ["Si", 0.0, 0.1667, 0.5052], ["C", 0.1667, 0.6667, 0.491], ["C", 0.3333, 0.0, 0.491], ["C", 0.1667, 0.1667, 0.491], ["C", 0.3333, 0.5, 0.491], ["C", 0.5, 0.8333, 0.491], ["C", 0.5, 0.3333, 0.491], ["C", 0.6667, 0.6667, 0.491], ["C", 0.8333, 0.0, 0.491], ["C", 0.6667, 0.1667, 0.491], ["C", 0.8333, 0.5, 0.491], ["C", 0.0, 0.8333, 0.491], ["C", 0.0, 0.3333, 0.491], ["Si", 0.1667, 0.6667, 0.4483], ["Si", 0.3333, 0.0, 0.4483], ["Si", 0.1667, 0.1667, 0.4483], ["Si", 0.3333, 0.5, 0.4483], ["Si", 0.5, 0.8333, 0.4483], ["Si", 0.5, 0.3333, 0.4483], ["Si", 0.6667, 0.6667, 0.4483], ["Si", 0.8333, 0.0, 0.4483], ["Si", 0.6667, 0.1667, 0.4483], ["Si", 0.8333, 0.5, 0.4483], ["Si", 0.0, 0.8333, 0.4483], ["Si", 0.0, 0.3333, 0.4483], ["C", 1.0, 0.5, 0.4343], ["C", 0.1667, 0.8333, 0.4343], ["C", 0.0, 0.0, 0.4343], ["C", 0.1667, 0.3333, 0.4343], ["C", 0.3333, 0.6667, 0.4343], ["C", 0.3333, 0.1667, 0.4343], ["C", 0.5, 0.5, 0.4343], ["C", 0.6667, 0.8333, 0.4343], ["C", 0.5, 1.0, 0.4343], ["C", 0.6667, 0.3333, 0.4343], ["C", 0.8333, 0.6667, 0.4343], ["C", 0.8333, 0.1667, 0.4343], ["Si", 1.0, 0.5, 0.3915], ["Si", 0.1667, 0.8333, 0.3915], ["Si", 0.0, 0.0, 0.3915], ["Si", 0.1667, 0.3333, 0.3915], ["Si", 0.3333, 0.6667, 0.3915], ["Si", 0.3333, 0.1667, 0.3915], ["Si", 0.5, 0.5, 0.3915], ["Si", 0.6667, 0.8333, 0.3915], ["Si", 0.5, 1.0, 0.3915], ["Si", 0.6667, 0.3333, 0.3915], ["Si", 0.8333, 0.6667, 0.3915], ["Si", 0.8333, 0.1667, 0.3915], ["C", 0.1667, 0.6667, 0.3772], ["C", 0.3333, 0.0, 0.3772], ["C", 0.1667, 0.1667, 0.3772], ["C", 0.3333, 0.5, 0.3772], ["C", 0.5, 0.8333, 0.3772], ["C", 0.5, 0.3333, 0.3772], ["C", 0.6667, 0.6667, 0.3772], ["C", 0.8333, 0.0, 0.3772], ["C", 0.6667, 0.1667, 0.3772], ["C", 0.8333, 0.5, 0.3772], ["C", 0.0, 0.8333, 0.3772], ["C", 0.0, 0.3333, 0.3772], ["H", 0.1667, 0.6667, 0.3531], ["H", 0.3333, 0.0, 0.3531], ["H", 0.1667, 0.1667, 0.3531], ["H", 0.3333, 0.5, 0.3531], ["H", 0.5, 0.8333, 0.3531], ["H", 0.5, 0.3333, 0.3531], ["H", 0.6667, 0.6667, 0.3531], ["H", 0.8333, 0.0, 0.3531], ["H", 0.6667, 0.1667, 0.3531], ["H", 0.8333, 0.5, 0.3531], ["H", 0.0, 0.8333, 0.3531], ["H", 0.0, 0.3333, 0.3531], ["Si", 0.0019, 0.4978, 0.9993], ["Si", 0.1641, 0.8344, 0.9985], ["Si", 0.9976, 0.9952, 0.0013], ["Si", 0.1648, 0.332, 0.0021], ["Si", 0.3328, 0.662, 0.0006], ["Si", 0.333, 0.1692, 0.9974], ["Si", 0.5013, 0.4962, 0.0009], ["Si", 0.6658, 0.8301, 0.0011], ["Si", 0.504, 0.9997, 0.9976], ["Si", 0.6754, 0.3334, 0.9988], ["Si", 0.8331, 0.6641, 0.0014], ["Si", 0.8357, 0.1647, 0.9994], ["C", 0.1675, 0.6669, 0.0125], ["C", 0.3348, 0.001, 0.0112], ["C", 0.1657, 0.1646, 0.014], ["C", 0.3333, 0.497, 0.0153], ["C", 0.4982, 0.8311, 0.0138], ["C", 0.5037, 0.3304, 0.0128], ["C", 0.6671, 0.6644, 0.0151], ["C", 0.8323, 0.9984, 0.0141], ["C", 0.6688, 0.1641, 0.0135], ["C", 0.8376, 0.5002, 0.0144], ["C", 0.9999, 0.8315, 0.0151], ["C", 0.9988, 0.3319, 0.0147], ["Si", 0.1666, 0.6668, 0.0563], ["Si", 0.3338, 0.0005, 0.0555], ["Si", 0.1667, 0.1662, 0.0568], ["Si", 0.3334, 0.4996, 0.0574], ["Si", 0.4993, 0.833, 0.0566], ["Si", 0.5008, 0.3323, 0.0561], ["Si", 0.6667, 0.6661, 0.0572], ["Si", 0.8328, 1.0, 0.0569], ["Si", 0.6669, 0.166, 0.0563], ["Si", 0.8343, 0.4999, 0.0568], ["Si", 0.0001, 0.833, 0.0572], ["Si", 0.999, 0.3329, 0.0571], ["C", 0.1667, 0.5, 0.071], ["C", 0.3333, 0.8333, 0.071], ["C", 0.1667, 1.0, 0.071], ["C", 0.3333, 0.3333, 0.071], ["C", 0.5, 0.6667, 0.071], ["C", 0.5, 0.1667, 0.071], ["C", 0.6667, 0.5, 0.071], ["C", 0.8333, 0.8333, 0.071], ["C", 0.6667, 1.0, 0.071], ["C", 0.8333, 0.3333, 0.071], ["C", 0.0, 0.6667, 0.071], ["C", 0.0, 0.1667, 0.071], ["Si", 0.1667, 0.5, 0.1137], ["Si", 0.3333, 0.8333, 0.1137], ["Si", 0.1667, 1.0, 0.1137], ["Si", 0.3333, 0.3333, 0.1137], ["Si", 0.5, 0.6667, 0.1137], ["Si", 0.5, 0.1667, 0.1137], ["Si", 0.6667, 0.5, 0.1137], ["Si", 0.8333, 0.8333, 0.1137], ["Si", 0.6667, 1.0, 0.1137], ["Si", 0.8333, 0.3333, 0.1137], ["Si", 0.0, 0.6667, 0.1137], ["Si", 0.0, 0.1667, 0.1137], ["C", 0.1667, 0.6667, 0.128], ["C", 0.3333, 0.0, 0.128], ["C", 0.1667, 0.1667, 0.128], ["C", 0.3333, 0.5, 0.128], ["C", 0.5, 0.8333, 0.128], ["C", 0.5, 0.3333, 0.128], ["C", 0.6667, 0.6667, 0.128], ["C", 0.8333, 0.0, 0.128], ["C", 0.6667, 0.1667, 0.128], ["C", 0.8333, 0.5, 0.128], ["C", 0.0, 0.8333, 0.128], ["C", 0.0, 0.3333, 0.128], ["Si", 0.1667, 0.6667, 0.1706], ["Si", 0.3333, 0.0, 0.1706], ["Si", 0.1667, 0.1667, 0.1706], ["Si", 0.3333, 0.5, 0.1706], ["Si", 0.5, 0.8333, 0.1706], ["Si", 0.5, 0.3333, 0.1706], ["Si", 0.6667, 0.6667, 0.1706], ["Si", 0.8333, 0.0, 0.1706], ["Si", 0.6667, 0.1667, 0.1706], ["Si", 0.8333, 0.5, 0.1706], ["Si", 0.0, 0.8333, 0.1706], ["Si", 0.0, 0.3333, 0.1706], ["C", 1.0, 0.5, 0.1847], ["C", 0.1667, 0.8333, 0.1847], ["C", 0.0, 0.0, 0.1847], ["C", 0.1667, 0.3333, 0.1847], ["C", 0.3333, 0.6667, 0.1847], ["C", 0.3333, 0.1667, 0.1847], ["C", 0.5, 0.5, 0.1847], ["C", 0.6667, 0.8333, 0.1847], ["C", 0.5, 1.0, 0.1847], ["C", 0.6667, 0.3333, 0.1847], ["C", 0.8333, 0.6667, 0.1847], ["C", 0.8333, 0.1667, 0.1847], ["Si", 1.0, 0.5, 0.2275], ["Si", 0.1667, 0.8333, 0.2275], ["Si", 0.0, 0.0, 0.2275], ["Si", 0.1667, 0.3333, 0.2275], ["Si", 0.3333, 0.6667, 0.2275], ["Si", 0.3333, 0.1667, 0.2275], ["Si", 0.5, 0.5, 0.2275], ["Si", 0.6667, 0.8333, 0.2275], ["Si", 0.5, 1.0, 0.2275], ["Si", 0.6667, 0.3333, 0.2275], ["Si", 0.8333, 0.6667, 0.2275], ["Si", 0.8333, 0.1667, 0.2275], ["C", 0.1667, 0.6667, 0.2417], ["C", 0.3333, 0.0, 0.2417], ["C", 0.1667, 0.1667, 0.2417], ["C", 0.3333, 0.5, 0.2417], ["C", 0.5, 0.8333, 0.2417], ["C", 0.5, 0.3333, 0.2417], ["C", 0.6667, 0.6667, 0.2417], ["C", 0.8333, 0.0, 0.2417], ["C", 0.6667, 0.1667, 0.2417], ["C", 0.8333, 0.5, 0.2417], ["C", 0.0, 0.8333, 0.2417], ["C", 0.0, 0.3333, 0.2417], ["H", 0.1667, 0.6667, 0.2659], ["H", 0.3333, 0.0, 0.2659], ["H", 0.1667, 0.1667, 0.2659], ["H", 0.3333, 0.5, 0.2659], ["H", 0.5, 0.8333, 0.2659], ["H", 0.5, 0.3333, 0.2659], ["H", 0.6667, 0.6667, 0.2659], ["H", 0.8333, 0.0, 0.2659], ["H", 0.6667, 0.1667, 0.2659], ["H", 0.8333, 0.5, 0.2659], ["H", 0.0, 0.8333, 0.2659], ["H", 0.0, 0.3333, 0.2659], ["O", 0.0051, 0.5382, 0.6575], ["O", 0.5021, 0.02, 0.6555], ["O", 0.5721, 0.8162, 0.8009], ["Al", 0.1809, 0.6409, 0.8234], ["O", 0.2823, 0.9148, 0.707], ["Al", 0.4583, 0.38, 0.8532], ["O", 0.2094, 0.4607, 0.7546], ["O", 0.4839, 0.9118, 0.8991], ["Al", 0.6, 0.4697, 0.7863], ["O", 0.8686, 0.2653, 0.7688], ["O", 0.5937, 0.6103, 0.8094], ["O", 0.8699, 0.8592, 0.9142], ["Al", 0.7045, 0.8327, 0.8994], ["O", 0.8521, 0.1693, 0.961], ["Al", 0.5251, 0.704, 0.8346], ["O", 0.0123, 0.4816, 0.9615], ["Al", 0.4801, 0.2826, 0.7388], ["O", 0.5465, 0.0527, 0.7907], ["Al", 0.9098, 0.0355, 0.9351], ["O", 0.9964, 0.2301, 0.7061], ["Al", 0.1915, 0.071, 0.7836], ["O", 0.6514, 0.3541, 0.7628], ["O", 0.2912, 0.2421, 0.8633], ["O", 0.6974, 0.0717, 0.711], ["O", 0.8189, 0.6854, 0.656], ["O", 0.3332, 0.6384, 0.9626], ["O", 0.0391, 0.9769, 0.8559], ["Al", 0.1869, 0.9659, 0.7308], ["O", 0.0865, 0.5578, 0.8587], ["O", 0.7059, 0.3707, 0.6566], ["O", 0.2872, 0.422, 0.9172], ["O", 0.7506, 0.0031, 0.9149], ["O", 0.8353, 0.6636, 0.9641], ["O", 0.2251, 0.8546, 0.8689], ["Ti", 0.7289, 0.7842, 0.7857], ["Al", 0.6006, 0.0286, 0.926], ["Al", 0.1684, 0.4896, 0.9396], ["O", 0.7873, 0.6444, 0.7759], ["O", 0.6528, 0.8162, 0.9643], ["O", 0.468, 0.4314, 0.7565], ["Al", 0.8292, 0.3986, 0.7523], ["O", 0.1176, 0.4514, 0.8107], ["Ti", 0.0728, 0.3228, 0.7818], ["O", 0.5006, 0.508, 0.6555], ["O", 0.0834, 0.0123, 0.7083], ["O", 0.5206, 0.0007, 0.9613], ["Al", 0.9409, 0.858, 0.6858], ["Al", 0.4525, 0.8572, 0.781], ["O", 0.3192, 0.1869, 0.961], ["Al", 0.173, 0.6105, 0.7532], ["Ti", 0.8191, 0.5284, 0.6845], ["Al", 0.3709, 0.5697, 0.8932], ["O", 0.5109, 0.0972, 0.8524], ["O", 0.9767, 0.7153, 0.6994], ["Al", 0.7343, 0.0882, 0.7826], ["Al", 0.364, 0.4762, 0.7316], ["O", 0.7553, 0.9521, 0.7607], ["O", 0.8048, 0.31, 0.8574], ["Al", 0.1367, 0.8984, 0.8405], ["Ti", 0.1353, 0.1984, 0.6874], ["O", 0.2906, 0.3154, 0.7106], ["Al", 0.4143, 0.9117, 0.8654], ["Ti", 0.9742, 0.3561, 0.87], ["O", 0.5036, 0.2042, 0.7068], ["Ti", 0.1677, 0.7027, 0.6797], ["Ti", 0.6498, 0.8926, 0.7225], ["Al", 0.1352, 0.6832, 0.8897], ["O", 0.1849, 0.6341, 0.7154], ["O", 0.4322, 0.5416, 0.8576], ["O", 0.4927, 0.6409, 0.7136], ["O", 0.1379, 0.8328, 0.9619], ["O", 0.1593, 0.3373, 0.9645], ["O", 0.6375, 0.8034, 0.6562], ["O", 0.3187, 0.1561, 0.6566], ["O", 0.0867, 0.8899, 0.7655], ["O", 0.1772, 0.8522, 0.6541], ["Al", 0.9778, 0.7131, 0.7817], ["O", 0.0643, 0.7353, 0.8179], ["O", 0.5067, 0.3241, 0.8151], ["O", 0.243, 0.6218, 0.9069], ["O", 0.9999, 0.6851, 0.9098], ["O", 0.2675, 0.7219, 0.7851], ["O", 0.7738, 0.8282, 0.7052], ["O", 0.7143, 0.3416, 0.9635], ["O", 0.878, 0.8823, 0.8095], ["O", 0.5918, 0.3843, 0.8751], ["O", 0.3175, 0.1238, 0.7538], ["O", 0.8154, 0.092, 0.8168], ["Ti", 0.8678, 0.9971, 0.8413], ["O", 0.1599, 0.3158, 0.6554], ["Al", 0.64, 0.255, 0.8775], ["Al", 0.1228, 0.1446, 0.8772], ["O", 0.6916, 0.8404, 0.8584], ["O", 0.8309, 0.1782, 0.6548], ["O", 0.6836, 0.2119, 0.913], ["O", 0.1178, 0.1844, 0.7887], ["O", 0.5397, 0.6829, 0.9109], ["Al", 0.2425, 0.2672, 0.9397], ["Al", 0.5071, 0.6587, 0.9501], ["Al", 0.471, 0.1397, 0.816], ["O", 0.6749, 0.5287, 0.7037], ["O", 0.9894, 0.5643, 0.7648], ["O", 0.3754, 0.7542, 0.8413], ["O", 0.9807, 0.3703, 0.9112], ["O", 0.9822, 0.9788, 0.9644], ["O", 0.2726, 0.0309, 0.8147], ["Al", 0.8369, 0.3194, 0.941], ["O", 0.8462, 0.3968, 0.7128], ["O", 0.4855, 0.8466, 0.7434], ["Ti", 0.612, 0.6483, 0.6822], ["O", 0.9962, 0.0001, 0.6569], ["Ti", 0.397, 0.0662, 0.6803], ["Ti", 0.8407, 0.2335, 0.6926], ["Ti", 0.9726, 0.7862, 0.9391], ["O", 0.0912, 0.1402, 0.9165], ["O", 0.3025, 0.6799, 0.6568], ["O", 0.4971, 0.504, 0.9643], ["O", 0.9892, 0.1844, 0.8627]]}, "definitions": "The barrier for holes is the channel's valence edge less the insulator's, and that for electrons is the insulator's conduction edge less the channel's. By our own rule, the glass's valence edge passes over one filled level for every 20 anions, which in oxides usually puts it 0.2 to 0.7 eV under the highest, and with nitrogen can put it further. Its conduction edge passes over up to as many empty levels that are spread over fewer than ten atoms.", "run_times": ["r²SCAN and HSE06 on the channel's crystal (8 atoms): 8 s on 16 vCPUs (Intel Xeon).", "melt, quench and vibrations of the glass with PET-MAD, 6 runs (114 atoms): 2,612 to 3,048 s each on 4 vCPUs (AMD EPYC).", "r²SCAN relaxation of the glass in the DFT code, 6 runs (114 atoms): 104 to 600 s each on 16 vCPUs (AMD EPYC, Intel Xeon).", "levels of the glass in the DFT code, once with HSE06 and twice with dielectric-dependent PBE0, 6 runs (114 atoms): 201 to 953 s each on 16 vCPUs (AMD EPYC).", "melt and quench of the insulator on the channel with PET-MAD, 10 runs (286 atoms): 925 to 2,164 s each on 16 vCPUs (AMD EPYC, Intel Xeon).", "r²SCAN relaxation of the stack in the DFT code, 10 runs (382 atoms): 219 to 510 s each on 16 vCPUs (Intel Xeon)."]}